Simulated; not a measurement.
{"formula": "LaGeSe3", "space_group": "P2_1/c", "property": "relaxed structure and formation energy", "method": {"name": "r²SCAN+rVV10", "program": "dft", "known_error": "On compounds with a large volume per atom in our tests, it missed measured formation enthalpies by 0.06 eV per atom and volumes by 1.7% on average. Its competing phases and elements may have used any of our builds. Put on one zero, their energies agreed within 0.13 meV per atom in nine of ten, but about one magnetic run in fifty ended in another state."}, "notes": ["A learned potential took the relaxation's first steps, and DFT finished it. No distortion of lower symmetry was looked for, except any that an order of spins or orbitals brings, so the crystal may be unstable against one.", "The hull is built from a list of measured and predicted phases of these elements, in the same method. Most of those were relaxed by a learned potential and then loosely by DFT, which in a few left the potential's cell as it was.", "A label such as Se1 counts that element's sites, in the structure's order.", "The formation energy is relative to double hcp La, diamond Ge and trigonal Se.", "Our list of phases has no other structure of this formula, so none was compared.", "The gap in r²SCAN+rVV10 is typically 20 to 30% too narrow, by our tests."], "structure": {"cell": {"a": 6.953, "b": 7.958, "c": 11.626, "beta": 124.33}, "sites": [["La", "4e", 0.2106, 0.1239, 0.2512], ["Ge", "4e", 0.1472, 0.6011, 0.0694], ["Se", "4e", 0.0839, 0.1787, 0.9351], ["Se", "4e", 0.2955, 0.6917, 0.9415], ["Se", "4e", 0.4214, 0.0245, 0.7826]], "relaxed_in": "r²SCAN+rVV10", "before_relaxation": {"source": "a calculated one from the Alexandria database", "space_group": "P2_1/c", "cell": {"a": 7.075, "b": 8.021, "c": 11.734, "beta": 124.67}, "sites": [["La", "4e", 0.2149, 0.1249, 0.2522], ["Ge", "4e", 0.1483, 0.6011, 0.0704], ["Se", "4e", 0.0821, 0.1776, 0.9336], ["Se", "4e", 0.2925, 0.6917, 0.9404], ["Se", "4e", 0.4272, 0.0264, 0.7843]]}}, "values": {"formation_energy_eV_per_atom": -1.338, "energy_above_hull_meV_per_atom": 2, "cohesive_energy_eV_per_atom": 4.62, "band_gap_eV": 1.78, "gap_is_direct": false, "least_direct_gap_eV": 1.97, "density_g_per_cm3": 5.61, "volume_Å3_per_atom": 26.56, "magnetic_order": "none", "dimensions_of_bonding": 3, "is_polar": false, "nearest_neighbours_Å": {"Ge–Se": 2.33, "La–Se": 3.04}, "neighbours": {"La": "8 Se at 3.04 to 3.32 Å", "Ge": "3 Se (1 at 2.33, 1 at 2.35 and 1 at 2.36 Å) and 1 Ge at 2.38 Å [GeSe₃, with angles of 107, 115 and 119°]", "Se1": "1 Ge at 2.36 Å and 3 La (1 at 3.11, 1 at 3.15 and 1 at 3.29 Å)", "Se2": "1 Ge at 2.35 Å and 3 La (1 at 3.18, 1 at 3.27 and 1 at 3.32 Å)", "Se3": "1 Ge at 2.33 Å and 2 La at 3.04 and 3.08 Å"}, "shortest_distances_of_other_pairs_Å": {"La–Ge": 3.72}, "lowest_mixture_of_other_formulas": [{"formula": "La6Ge3Se14", "space_group": "P3", "share_of_atoms": 0.767, "formation_energy_eV_per_atom": -1.666, "structure_is_by_analogy": true}, {"formula": "GeSe", "space_group": "R-3m", "share_of_atoms": 0.133, "formation_energy_eV_per_atom": -0.242, "structure_is_from": "Alexandria"}, {"formula": "GeSe2", "space_group": "I-42d", "share_of_atoms": 0.1, "formation_energy_eV_per_atom": -0.301, "structure_is_from": "the Materials Project"}], "energy_above_that_mixture_meV_per_atom": 2}, "notes_on_the_results": {"notes": ["Through its 8 Se, La shares edges with 4 La and 2 Ge, and corners with 6 La and 4 Ge. Through its 3 Se, Ge shares edges with 2 La, and corners with 4 La.", "The GeSe in the mixture lies 29 meV per atom below a measured form, which is in space group Pnma (COD 1528768).", "The relaxed crystal is itself among the listed phases, one from Alexandria.", "No moments survive from a start with parallel spins.", "The band gap is indirect, from Γ to the zone-boundary point k = (0.5, 0, 0). The least direct gap lies at Γ. Here k is in the reciprocal axes of the conventional cell."]}, "run_times": {"relaxation_and_ground_state": ["The learned potential PET-MAD, first guess at the structure, which DFT may not use (20 atoms): 14 s on 4 vCPUs (Intel Xeon).", "r²SCAN+rVV10 single point, 2 runs (20 atoms): 23 s (72 k-points) and 2.6 min (24 k-points, spin-polarised) on 4 vCPUs (AMD EPYC).", "r²SCAN+rVV10 relaxation (20 atoms, 24 k-points, 5 steps): 42 s on 4 vCPUs (Intel Xeon 6975P-C).", "r²SCAN+rVV10 single point with band energies (20 atoms, 24 k-points, bands at 70 k-points): 3 s on one H100 GPU.", "r²SCAN+rVV10 single point with band energies (20 atoms, 24 k-points, bands at 27 k-points): 37 s on 4 vCPUs (Intel Xeon 6975P-C).", "Together these used 18 vCPU-minutes and 3 s of an H100."]}}